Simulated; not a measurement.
{"molecule": "Si(NHtBu)2", "what": "The cross section and rate for the ionisation of bis(tert-butylamido)silicon by electrons, with its polarisability, in the gas", "formula": "C8H20N2Si", "ligands": {"NHtBu": "tert-butylamido"}, "about": "Each species is calculated as one molecule in vacuum, in its lowest form found. Molecules are chosen to fill series, and some have never been made.", "series": ["The ions of SiX2, in the gas", "The ions of SiHₙ(NHtBu)2, in the gas", "The ions of SiH₂₋ₙ(NHtBu)ₙ, in the gas"], "method": {"structure": "The lowest form found of the neutral, a singlet, from starts that the learned potential OrbMol-v2 proposed. It was relaxed in ωB97X-D3(BJ), in PySCF.", "cross_section": "The binary-encounter-Bethe (BEB) model of Kim and Rudd (Phys. Rev. A 50, 3954), a formula with no fitted constant, on the binding and kinetic energies of Hartree–Fock orbitals from PySCF 2.15.1. Those are in def2-TZVP. The level with the largest share (96%) of the orbital that ωB97X-D3(BJ)'s ion lacks is moved to ωB97M-V's vertical ionisation energy, as is any that lies above that, and the others keep Hartree–Fock's energies, which are often too deep. The rates depend strongly on those levels, so they're rougher than the peak. It's the total over all the ions that a collision gives, but leaves out excitation followed by autoionisation. Orbitals of like energies are listed together. Atoms beyond Ne have that basis uncontracted, and SBKJC core potentials, after Huo and Kim (Chem. Phys. Lett. 319, 576). Ionisation from those cores is left out.", "on_G₀W₀'s_levels": "The same sum, on ωB97X-D3(BJ)'s orbitals in that basis, with their binding energies from PySCF's G₀W₀ (density-fitted, by analytic continuation), and with no level moved. Each estimates a band of the photoelectron spectrum, without spin–orbit coupling, though beyond about 20 eV a real band often breaks up into satellites. Levels that DFT puts deeper than 40 eV only keep DFT's energies, and are marked so. A level's make-up is Löwdin's, in the free atoms' orbitals.", "dipole_and_polarisability": "ωB97M-V without its VV10 term, in PySCF, with all electrons in x2c-TZVPPall and diffuse functions. The polarisability is the electronic part alone, from the dipole in small static fields."}, "checks_against_measurements": ["On 13 measured peak cross sections of main-group molecules (etchants, CO2 and halides of Si, Ga, Ge and Sn), BEB on Hartree–Fock's levels is off by a mean of 1.54 Å² (20.6%), and it misses the limits that were set beforehand (20% in values, 50% in their differences, and 85% of those with the right sign). Its mean signed error is -9.8%, and its largest is 3.71 Å². Its differences between related molecules are 38% off, and 10 of the 11 that are clearly not zero have the right sign. On those 13, BEB on G₀W₀'s levels is off by 22.7%, and misses the limits too. On 7 more (alcohols, oxides of nitrogen and C2H2), which are too few to judge, the two are off by 12.5% and 20.6%, or 16.1% and 19.5% with a rough value for SiMe4.", "The rates, and the cross sections away from the peak, aren't checked.", "On 240 measured photoelectron bands up to 20 eV, of 50 small closed-shell molecules with no metal (matched in order), G₀W₀ is off by a mean of 0.24 eV (1.6%) and at most 1.0 eV, which passes the limit of 3% that was set beforehand. On 58 measured first bands of closed shells, many with heavy atoms, G₀W₀ is off by a mean of 0.15 eV (1.3%) and at most 0.5 eV, which passes the limit of 3% that was set beforehand. Radicals' aren't checked.", "On 16 measured polarisabilities (of hydrides, halides, three metallocenes and OsO4), ωB97M-V is off by a mean of 0.31 Å³ (3.6%), which passes the limit of 6% that was set beforehand, as do its trends. It had no case like this one, so this counts as unchecked."], "vertical_ionisation_energy_eV": {"ωB97M-V": 8.08, "PBE0-D3(BJ)": 7.84, "r²SCAN-D4": 7.7, "B2GP-PLYP-D3(BJ)": 7.93}, "Hartree–Fock_orbitals_[binding_eV,kinetic_eV,electrons]": [[8.4, 18.7, 2, "moved to the ionisation energy"], [9.6, 44.5, 2], [11.0, 36.6, 2], [12.5, 37.0, 2], [12.7, 34.1, 2], [13.0, 33.0, 4], [13.2, 39.1, 2], [13.9, 28.3, 4], [14.2, 32.0, 4], [14.4, 28.4, 2], [14.8, 26.7, 4], [15.5, 28.3, 2], [15.9, 26.2, 2], [16.5, 27.4, 6], [17.5, 30.3, 4], [18.7, 29.3, 2], [20.1, 38.3, 2], [21.0, 35.6, 2], [25.3, 34.6, 8], [27.6, 42.6, 2], [28.2, 38.7, 2], [32.2, 43.5, 4], [305.5, 435.9, 16], [422.6, 601.8, 4]], "BEB_cross_section_Å²": {"10 eV": 0.635, "12 eV": 1.54, "15 eV": 3.83, "20 eV": 9.97, "30 eV": 19.2, "50 eV": 27.0, "70 eV": 28.6, "100 eV": 27.8, "200 eV": 22.0, "500 eV": 12.8, "1000 eV": 7.75}, "its_peak": {"eV": 74, "Å²": 28.7}, "BEB_rate_coefficient_for_Maxwellian_electrons_m³_per_s": {"kT = 2 eV": {"value": 9e-16, "with_the_methods'_highest_and_lowest_ionisation_energies": [9e-16, 1.1e-15]}, "kT = 3 eV": {"value": 6.2e-15, "with_the_methods'_highest_and_lowest_ionisation_energies": [6.2e-15, 6.8e-15]}, "kT = 5 eV": {"value": 3.8e-14, "with_the_methods'_highest_and_lowest_ionisation_energies": [3.8e-14, 4e-14]}, "kT = 10 eV": {"value": 1.9e-13, "with_the_methods'_highest_and_lowest_ionisation_energies": [1.9e-13, 2e-13]}}, "on_G₀W₀'s_levels": {"G₀W₀_levels_[binding_eV,kinetic_eV,electrons,make-up]": [[8.2, 20.8, 2, "39% Si 3p, 39% Si 3s"], [8.5, 46.0, 2, "82% N 2p"], [10.0, 36.2, 2, "56% N 2p, 20% C 2p"], [11.6, 38.2, 2, "65% C 2p"], [12.0, 34.2, 4, "68% C 2p, 24% H 1s"], [12.2, 33.4, 2, "59% C 2p, 28% H 1s"], [12.2, 39.6, 2, "45% C 2p, 30% N 2p"], [13.2, 29.9, 6, "54% C 2p, 40% H 1s"], [13.2, 34.1, 2, "48% C 2p, 31% H 1s"], [13.5, 29.6, 2, "55% C 2p, 35% H 1s"], [13.9, 27.2, 4, "58% C 2p, 34% H 1s"], [14.4, 28.8, 2, "50% C 2p, 29% H 1s"], [14.8, 26.6, 2, "60% C 2p, 28% H 1s"], [15.3, 28.1, 6, "62% C 2p, 24% H 1s"], [16.1, 30.7, 4, "48% C 2p, 22% N 2p"], [17.0, 29.2, 2, "51% N 2p"], [18.1, 39.5, 2, "27% H 1s, 27% C 2p"], [18.8, 36.2, 2, "29% N 2p, 21% C 2s"], [22.3, 35.3, 8, "47% C 2s, 32% H 1s"], [23.9, 43.9, 2, "33% C 2s, 25% N 2s"], [24.4, 39.5, 2, "39% C 2s, 20% H 1s"], [27.2, 44.1, 2, "35% C 2s, 33% N 2s"], [27.6, 43.4, 2, "40% N 2s, 28% C 2s"], [279.5, 435.5, 16, "99% C 1s", "DFT's"], [391.5, 601.3, 4, "100% N 1s", "DFT's"]], "BEB_cross_section_Å²": {"10 eV": 0.723, "12 eV": 1.85, "15 eV": 5.16, "20 eV": 12.5, "30 eV": 22.9, "50 eV": 31.0, "70 eV": 32.5, "100 eV": 31.3, "200 eV": 24.4, "500 eV": 14.1, "1000 eV": 8.53}, "its_peak": {"eV": 70, "Å²": 32.5}, "BEB_rate_coefficient_for_Maxwellian_electrons_m³_per_s": {"kT = 2 eV": 1.1e-15, "kT = 3 eV": 7.8e-15, "kT = 5 eV": 4.7e-14, "kT = 10 eV": 2.3e-13}, "agreement": "Its first level, at 8.24 eV, is 2% above ωB97M-V's vertical ionisation energy. Its peak is 13% above that on Hartree–Fock's levels, and its rate at kT = 3 eV is 26% above theirs."}, "in_ωB97M-V": {"dipole_moment_D": 1.68, "mean_polarisability_Å³": 22.4}, "atoms_in_ωB97X-D3(BJ)_Å": "Si 0.000 0.000 0.000; C -1.729 3.475 -0.313; C -0.859 2.509 -1.132; C 0.067 3.307 -2.062; C -1.758 1.594 -1.968; N -0.039 1.709 -0.213; H -1.100 4.132 0.310; H -2.400 2.912 0.354; H -2.341 4.115 -0.969; H 0.692 2.624 -2.656; H 0.735 3.961 -1.477; H -0.512 3.944 -2.751; H -1.162 0.887 -2.565; H -2.370 2.200 -2.655; H -2.434 1.007 -1.328; H 0.563 2.304 0.345; C 1.476 -1.106 3.433; C 1.751 -1.238 1.928; C 1.099 -2.518 1.399; C 3.266 -1.293 1.680; N 1.198 -0.065 1.237; H 0.392 -1.069 3.622; H 1.924 -0.180 3.831; H 1.902 -1.955 3.992; H 1.518 -3.392 1.920; H 1.277 -2.639 0.319; H 0.010 -2.506 1.560; H 3.725 -2.146 2.207; H 3.753 -0.371 2.040; H 3.474 -1.392 0.604; H 1.619 0.789 1.580", "run_times": ["ωB97X-D3(BJ) relaxations of a neutral species, with its vibrations, and its single points in four functionals and with spin–orbit coupling, and its ions at that structure, its Hartree–Fock orbitals and its dipole in small fields, in PySCF (31 atoms): 1,511 s on 16 vCPUs (AMD EPYC).", "ωB97X-D3(BJ) single points of a neutral and its cation, with the neutral's Hartree–Fock orbitals and G0W0 levels, in PySCF (31 atoms): 586 s on 16 vCPUs (AMD EPYC)."]}